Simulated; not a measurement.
{"series": "Ions by the loss of CO from Rh(CO)ₙ(NO), in the gas", "what_changes": "the number of CO ligands, n", "about": "These values are gathered from the members' own records, and the series may have further members that aren't given here. A pair of members is compared in the methods that have both. The methods disagree on it if two put it in opposite orders, each by more than any stated margin, and it's otherwise too close to tell if one is within that margin. Signs are counted likewise. A percentage is null where the mean size is within the margin. Agreement between methods doesn't show that they're right.", "quantities": [{"quantity": "the threshold at 0 K of dissociative ionisation, in eV", "methods_and_checks": ["A threshold is the least energy that an electron has to bring for the parts at rest, with no barrier or resonance calculated, and a negative one means that the step gives out energy. Single points in PySCF, in a triple-zeta basis with diffuse functions (quadruple zeta for CCSD(T)), on ωB97X-D3(BJ) structures, with a shared spin–orbit shift and, unless the value is vertical, zero-point energy. A member may never have been made. Each ion has the lowest form that any start reached. Other isomers weren't searched for, and may lie lower. The check that follows covers only the members that are marked as within it. On 16 measured thresholds of dissociative ionisation (of halomethanes, three hydrides and three carbonyls), ωB97M-V is off by a mean of 0.25 eV (2.1%), which passes the limit of 3% that was set beforehand, as do its trends."], "members": [{"member": "e⁻ + Rh(CO)(NO) → Rh(NO)⁺ + CO + 2 e⁻", "note": "ωB97M-V is 0.57 eV from CCSD(T) for this value, so the main value is unsure. In the reference determinant of CCSD(T), Rh(NO)⁺ is a mixture of spins (⟨S²⟩ is 0.92, against 0.75 for a pure doublet), which makes CCSD(T) less sure.", "ωB97M-V": 9.46, "PBE0-D3(BJ)": 9.96, "r²SCAN-D4": 10.42, "B2GP-PLYP-D3(BJ)": 10.13, "CCSD(T)": 10.03}, {"member": "e⁻ + Rh(CO)2(NO) → Rh(CO)(NO)⁺ + CO + 2 e⁻", "note": "ωB97M-V is 0.58 eV from CCSD(T) for this value, so the main value is unsure. CCSD(T) is unsure, since its triples move it by 0.76 eV for this value. Its own record has more doubts.", "ωB97M-V": 9.16, "PBE0-D3(BJ)": 9.57, "r²SCAN-D4": 9.86, "B2GP-PLYP-D3(BJ)": 10.46, "CCSD(T)": 9.74}, {"member": "e⁻ + Rh(CO)3(NO) → Rh(CO)2(NO)⁺ + CO + 2 e⁻", "note": "ωB97M-V lies 0.49 eV outside the other functionals' range for this value, so the main value is unsure. In smaller compounds of transition metals where it did so, CCSD(T) usually lay towards the others. The double hybrid lies 0.70 eV outside the other functionals' range for this value. Either side may be wrong, as where one determinant describes a species badly.", "ωB97M-V": 8.71, "PBE0-D3(BJ)": 9.2, "r²SCAN-D4": 9.64, "B2GP-PLYP-D3(BJ)": 10.33}], "agreement": {"margin": 0.05, "all methods": {"on_each_member's_sign": {"agree": 3, "disagree": 0}, "on_each_pair's_order": {"agree": 1, "disagree": 2}}, "PBE0-D3(BJ) against ωB97M-V": {"on_each_member's_sign": {"agree": 3, "disagree": 0}, "on_each_pair's_order": {"agree": 3, "disagree": 0}, "mean_difference": 0.467, "mean_absolute_difference_as_percent_of_the_mean_size": 5.1, "mean_absolute_difference_in_changes_between_members_as_percent_of_their_mean_size": 12.0}, "r²SCAN-D4 against ωB97M-V": {"on_each_member's_sign": {"agree": 3, "disagree": 0}, "on_each_pair's_order": {"agree": 3, "disagree": 0}, "mean_difference": 0.863, "mean_absolute_difference_as_percent_of_the_mean_size": 9.5, "mean_absolute_difference_in_changes_between_members_as_percent_of_their_mean_size": 34.7}, "B2GP-PLYP-D3(BJ) against ωB97M-V": {"on_each_member's_sign": {"agree": 3, "disagree": 0}, "on_each_pair's_order": {"agree": 1, "disagree": 2}, "mean_difference": 1.2, "mean_absolute_difference_as_percent_of_the_mean_size": 13.1, "mean_absolute_difference_in_changes_between_members_as_percent_of_their_mean_size": 126.7}, "CCSD(T) against ωB97M-V": {"on_each_member's_sign": {"agree": 2, "disagree": 0}, "on_each_pair's_order": {"agree": 1, "disagree": 0}, "mean_difference": 0.575, "mean_absolute_difference_as_percent_of_the_mean_size": 6.2, "mean_absolute_difference_in_changes_between_members_as_percent_of_their_mean_size": 3.3}}}, {"quantity": "the threshold at 0 K of dissociative attachment, with the electron on what remains, in eV", "methods_and_checks": ["A threshold is the least energy that an electron has to bring for the parts at rest, with no barrier or resonance calculated, and a negative one means that the step gives out energy. Single points in PySCF, in a triple-zeta basis with diffuse functions (quadruple zeta for CCSD(T)), on ωB97X-D3(BJ) structures, with a shared spin–orbit shift and, unless the value is vertical, zero-point energy. A member may never have been made. Each ion has the lowest form that any start reached. Other isomers weren't searched for, and may lie lower. Thresholds of attachment aren't checked against measurements."], "members": [{"member": "e⁻ + Rh(CO)(NO) → Rh(NO)⁻ + CO", "note": "In the reference determinant of B2GP-PLYP-D3(BJ), Rh(NO)⁻ is a mixture of spins (⟨S²⟩ is 1.03, against 0.75 for a pure doublet), which makes B2GP-PLYP-D3(BJ) less sure.", "ωB97M-V": 0.92, "PBE0-D3(BJ)": 1.11, "r²SCAN-D4": 1.27, "B2GP-PLYP-D3(BJ)": 1.42, "CCSD(T)": 0.89}, {"member": "e⁻ + Rh(CO)2(NO) → Rh(CO)(NO)⁻ + CO", "note": "In ωB97M-V, Rh(CO)(NO)⁻ is a mixture of spins (⟨S²⟩ is 0.96, against 0.75 for a pure doublet), and no energy is corrected for that.", "ωB97M-V": -0.1, "PBE0-D3(BJ)": 0.01, "r²SCAN-D4": 0.05, "B2GP-PLYP-D3(BJ)": 0.61, "CCSD(T)": 0.11}, {"member": "e⁻ + Rh(CO)3(NO) → Rh(CO)2(NO)⁻ + CO", "note": "The double hybrid lies 0.93 eV outside the other functionals' range for this value. Either side may be wrong, as where one determinant describes a species badly. In the reference determinant of B2GP-PLYP-D3(BJ), Rh(CO)2(NO)⁻ is a mixture of spins (⟨S²⟩ is 1.31, against 0.75 for a pure doublet), which makes B2GP-PLYP-D3(BJ) less sure.", "ωB97M-V": -1.05, "PBE0-D3(BJ)": -0.97, "r²SCAN-D4": -0.89, "B2GP-PLYP-D3(BJ)": 0.03}], "agreement": {"margin": 0.05, "all methods": {"on_each_member's_sign": {"agree": 1, "disagree": 1, "too_close_to_tell": 1}, "on_each_pair's_order": {"agree": 3, "disagree": 0}}, "PBE0-D3(BJ) against ωB97M-V": {"on_each_member's_sign": {"agree": 2, "disagree": 0, "too_close_to_tell": 1}, "on_each_pair's_order": {"agree": 3, "disagree": 0}, "mean_difference": 0.127, "mean_absolute_difference_as_percent_of_the_mean_size": 18.4, "mean_absolute_difference_in_changes_between_members_as_percent_of_their_mean_size": 5.6}, "r²SCAN-D4 against ωB97M-V": {"on_each_member's_sign": {"agree": 2, "disagree": 0, "too_close_to_tell": 1}, "on_each_pair's_order": {"agree": 3, "disagree": 0}, "mean_difference": 0.22, "mean_absolute_difference_as_percent_of_the_mean_size": 31.9, "mean_absolute_difference_in_changes_between_members_as_percent_of_their_mean_size": 10.2}, "B2GP-PLYP-D3(BJ) against ωB97M-V": {"on_each_member's_sign": {"agree": 1, "disagree": 1, "too_close_to_tell": 1}, "on_each_pair's_order": {"agree": 3, "disagree": 0}, "mean_difference": 0.763, "mean_absolute_difference_as_percent_of_the_mean_size": 110.6, "mean_absolute_difference_in_changes_between_members_as_percent_of_their_mean_size": 29.4}, "CCSD(T) against ωB97M-V": {"on_each_member's_sign": {"agree": 1, "disagree": 1}, "on_each_pair's_order": {"agree": 1, "disagree": 0}, "mean_difference": 0.09, "mean_absolute_difference_as_percent_of_the_mean_size": 23.5, "mean_absolute_difference_in_changes_between_members_as_percent_of_their_mean_size": 23.5}}}]}